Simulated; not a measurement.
{"film": "amorphous In–Ga–Zn oxide (In:Ga:Zn = 3:1:1)", "defect": "one added H", "method": "Plane-wave PAW DFT in VASP 6.6.1, with the potentials In_d, Ga_d_GW, Zn, O and H, at 450 eV, in a periodic amorphous cell of about 72 metal atoms, made self-consistent at the one k-point (¼, ¼, ¼). Each run begins with a rough one in PBEsol, which in a charged cell gives a BRMIX warning, as it starts from neutral atoms. Every run is a single point at a structure that r²SCAN relaxed in our DFT code, in a cell that a learned potential had quenched. A defect's structure is a minimum from a search about one site. It needn't be the lowest there, nor its charge the stable one. The cell has one defect for about 100 O, and a uniform background cancels any charge. Its O are matched to the perfect film's by the least movement, which also names any vacant site, and a distance from the defect is from the nearest of that site and its H. r²SCAN and LAK are meta-GGAs, and HSE06 is a screened hybrid. A shift is a core electron's binding energy, as XPS sees it, less its element's mean in the perfect cell. An initial-state shift has no hole, and is that of the depth of r²SCAN's 1s level, for the metals too. A shift with the hole comes from the cost in total energy of taking an electron from one atom's O 1s, In 3d, Ga 2p or Zn 2p shell and out of the cell, while the valence electrons relax, without spin, and the atoms and the other core electrons are held. That cost less the 1s level's depth is set against its mean over eight O, or two atoms of that metal, drawn at random from the perfect cell, and the difference is added to the initial-state shift. A defect's cell is aligned with the perfect one on the levels of the half of the atoms that lie furthest from the defect. The atoms described are any hydroxyl's O, the nearest metal to any H on metal and, where electrons are trapped, the nearby metal or pair of metals whose spheres gain most s electrons in r²SCAN. Beside an H, those must also match the metals that hold the electrons in our DFT code. If that leaves no O or no metal, the most changed one is added, which is that within 4 Å whose 1s level the defect moves most, up or down. In, Ga and Zn count as bonded to O within 2.65, 2.35 and 2.5 Å, and to H within 2.45, 2.2 and 2.25, and H to O within 1.3.", "film's_making": "The film is modelled by 8 cubic, periodic and stoichiometric cells of 168 atoms, with no surface and no hydrogen of their own. A learned potential cooled each from a melt, at 10 K/ps from 1,900 to 700 K, at no pressure. r²SCAN relaxed the cells to zero pressure, though a cube keeps a shear stress of about 1 GPa, and aged them: it put a vacancy (neutral, and +2) or a proton at each O, or a hydride beside each metal atom, relaxed, undid that and relaxed again, and kept any form that was over 0.04 eV lower with no O–O or metal–metal bond. A wider search can still find lower ones. A sputtered or ALD film isn't made so, and its structure may differ.", "known_errors": "An initial-state shift can have the wrong sign beside a defect: in our first 450 or so defects, r²SCAN's hole added 0.4 to 1.0 eV at a hydroxyl, and took 0.3 to 1.0 eV from a metal with trapped electrons, 0.2 ± 0.1 from a hydride's metal and 0.1 ± 0.2 from an O beside a vacancy. Beside a charged defect that was alone, with no free carriers, the shifts would be roughly 0.2 eV higher for each positive charge and lower for each negative one, which can be 100% of them, and that isn't added. The few drawn atoms leave the zero of the shifts with a hole unsure by about 0.04 eV, or 8% of a shift of 0.5 eV. In five defects' cells, a cutoff of 600 eV or four k-points moved r²SCAN's shifts by at most 0.01 eV, or 2% of their mean size. Between gases, such shifts were within about 5% of those of PySCF with all electrons, though each metal had only two or three gases. No larger cell was tried, and no second code has repeated a film.", "lab_check": "Against hydroxyls' measured O 1s shifts in eight crystalline hydroxides and oxyhydroxides, r²SCAN's were 14% (0.16 eV) off on average, mostly too small, which passes our bar of 25%. LAK's and HSE06's were 12% off. In amorphous InGaZnO₄, ZnGa₂O₄ and ZnAl₂O₄, seven separations of O 1s from a metal's line, less the same in that metal's own oxide, were 92% (0.23 eV) off in r²SCAN, which misses that bar, though the sources themselves scatter by 0.1 to 0.3 eV. The shifts of metal–metal bonds in GaSe and InSe had the right sign and were 33% too small, but are too few for a test. No shift at a vacancy or a hydride was checked.", "series": "XPS shifts: added H atoms in amorphous In–Ga–Zn oxide (In:Ga:Zn = 3:1:1)", "cell": {"name": "cell 8, site 148", "atoms_with_no_defect": "In42 Ga14 Zn14 O98", "side_Å": 12.97, "film's_density_g/cm³": 6.27}, "charge": "+1", "hydrogen_is": "a hydroxyl", "atoms_within_4_Å_of_the_defect_or_described_below,_by_their_numbers_in_this_cell,_xyz_in_Å": "H 168: 0.00 0.00 0.00; O 148: -0.83 -0.52 -0.05; O 90: 1.85 -0.47 0.09; O 116: 0.43 2.14 0.08; Ga 50: -2.19 0.67 0.66; O 114: 0.10 0.45 -2.52; In 21: 0.90 -2.36 0.67; Ga 55: -1.56 -0.53 -2.03; O 151: -2.25 1.38 -1.19; In 30: 2.02 -0.68 -1.98; In 36: 2.38 1.63 0.38; In 0: -0.49 2.60 -1.72; O 140: 0.94 -1.64 2.59; O 84: -2.01 0.08 2.51; O 133: -2.16 2.43 1.29; O 167: -2.94 -1.53 -1.21; O 141: -0.68 -2.27 -2.66; In 14: -0.20 -0.21 3.62; O 154: 1.95 -2.86 -1.21; O 162: -0.62 -3.63 -0.12; O 149: 3.12 1.25 -1.70; In 34: -0.16 3.70 1.40; O 113: 2.97 1.06 2.43", "atoms": [{"line": "O 1s of atom 148", "is": "a hydroxyl's O", "neighbours_(and_how_many_O_each_metal_has)": "Ga at 1.93 Å (5 O), Ga at 2.11 Å (6 O), In at 2.62 Å (6 O); H at 0.982 Å", "from_the_defect_Å": 0.98, "in_the_perfect_film": "Ga at 1.85 Å (5 O), Ga at 1.95 Å (6 O), In at 2.16 Å (5 O)", "moved_from_there_Å": 0.15, "initial-state_shift_in_r²SCAN_eV": 0.4, "of_which_the_change_from_the_perfect_film_eV": 1.18, "shift_with_the_hole_eV": {"r²SCAN": 1.14, "LAK": 1.27, "HSE06": 1.11}}, {"line": "Ga 2p of atom 50", "is": "the most changed metal within 4 Å", "neighbours": "O at 1.88, 1.93, 1.95, 1.95 and 1.98 Å; nearest metal Zn at 2.90 Å", "from_the_defect_Å": 2.38, "in_the_perfect_film": "O at 1.85, 1.90, 1.97, 2.00 and 2.01 Å; nearest metal Zn at 2.90 Å", "moved_from_there_Å": 0.12, "initial-state_shift_in_r²SCAN_eV": 0.0, "of_which_the_change_from_the_perfect_film_eV": 0.27, "shift_with_the_hole_eV": {"r²SCAN": 0.05, "LAK": 0.09, "HSE06": 0.04}}], "other_atoms_within_4_Å": {"columns": "the atom (and its neighbours), its distance from the defect in Å, its initial-state shift in r²SCAN, and the change in that from the perfect film, in eV", "rows": ["O 90 (In3) 1.91 -0.74 0.19", "O 116 (In3) 2.18 -0.49 0.18", "O 114 (In2Ga2) 2.57 0.44 0.10", "In 21 (6 O, was 5 O) 2.61 -0.01 0.25", "Ga 55 (6 O) 2.62 -0.09 0.23", "O 151 (InGa3) 2.90 0.03 0.17", "In 30 (6 O) 2.91 0.02 0.06", "In 36 (6 O) 2.91 -0.05 0.16", "In 0 (6 O) 3.16 0.10 0.15", "O 140 (In3) 3.20 -0.16 0.04", "O 84 (In2GaZn) 3.22 -0.34 0.04", "O 133 (In2GaZn) 3.50 -0.26 0.07", "O 167 (InGaZn) 3.53 -0.69 0.28", "O 141 (In3Ga) 3.56 -0.14 0.12", "In 14 (5 O) 3.63 -0.24 0.07", "O 154 (In4) 3.67 0.11 0.12", "O 162 (In3Zn) 3.68 -0.05 0.08", "O 149 (In4) 3.76 0.19 0.07", "In 34 (6 O) 3.96 -0.11 0.12", "O 113 (In2GaZn) 3.98 0.13 0.07"]}, "initial-state_shifts_in_r²SCAN_of_the_cell's_97_O_other_than_a_hydroxyl's": {"mean_change_from_the_perfect_film_of_the_13_within_4_Å_eV": 0.12, "greatest_eV": {"here": 0.95, "at_the_same_sites_in_the_perfect_film": 0.95}, "number_over_+0.8_eV": {"here": 2, "at_the_same_sites_in_the_perfect_film": 2}}, "rough_addition_to_the_shifts_beside_the_defect_if_it_were_alone,_with_no_background_or_free_carriers,_as_a_point_charge_in_the_film's_calculated_static_permittivity_eV": 0.18, "mean_seconds_for_one_hole_on_16_vCPUs,_with_the_last_two_starting_from_r²SCAN's_orbitals": {"the start in PBEsol": 335, "r²SCAN": 566, "LAK": 672, "HSE06": 2910}, "run_times": ["r²SCAN ground state, with core levels and field gradients, in VASP, 2 runs (168 to 169 atoms): 690 to 819 s each on 16 vCPUs (AMD EPYC).", "single points with a core hole in r²SCAN, then LAK, then HSE06, in VASP, 2 runs (169 atoms): 3,997 to 4,975 s each on 16 vCPUs (AMD EPYC).", "LAK ground state, with core levels and field gradients, in VASP (169 atoms): 1,150 s on 16 vCPUs (AMD EPYC).", "HSE06 ground state, with core levels and field gradients, in VASP (169 atoms): 3,180 s on 16 vCPUs (AMD EPYC)."]}